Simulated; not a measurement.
{"formula": "C8H6Cd2I4N4", "space_group": "P2_1/c", "property": "band gap", "method": {"name": "HSE06, without phonons or spin–orbit coupling, but for the values that name the coupling", "program": "dft", "known_error": "In our tests on 150 semiconductors to which it gave 1 to 4 eV, HSE06 missed the measured gap by 0.3 eV on average, and was up to about 1 eV too narrow in ionic ones."}, "notes": ["HSE06's band edges were sought on its k-mesh, at points where the ground state's bands lie at or near their edges, and where its own levels pointed to a narrower gap. So a place that symmetry doesn't fix is usually taken from those bands, and is only rough.", "The change that spin–orbit coupling makes to the gap is from HSE06 made self-consistent with it.", "HSE06's band edges weren't searched for again with the coupling, so its gap with that may really be narrower.", "In our tests on 16 gaps under 4 eV, HSE06 with the coupling was 0.2 eV narrower than measured on average, and it can be 1 eV narrower in an ionic crystal.", "Coordinates of k are in the reciprocal axes of the conventional cell."], "caution": "The crystal's structure or ground state is in some doubt; see the notes after the results.", "values": {"band_gap_eV": 2.35, "gap_type": "indirect, but nearly direct", "valence_top_at": "near k = (0.14, 0.16, −0.13)", "conduction_bottom_at": "near k = (0.11, 0, −0.33)", "least_direct_gap_eV": 2.37, "least_direct_gap_at": "near k = (0.11, 0.12, −0.18)", "band_gap_with_spin_orbit_eV": 2.15, "least_direct_gap_with_spin_orbit_eV": 2.17}, "structure": {"cell": {"a": 7.889, "b": 14.292, "c": 7.687, "beta": 115.89}, "sites": [["Cd", "4e", 0.0275, 0.263, 0.4162], ["C", "4e", 0.3228, 0.5926, 0.8556], ["C", "4e", 0.3673, 0.6466, 0.2019], ["C", "4e", 0.4513, 0.5409, 0.014], ["C", "4e", 0.4786, 0.5727, 0.1943], ["N", "4e", 0.22, 0.662, 0.8726], ["N", "4e", 0.237, 0.687, 0.0459], ["H", "4e", 0.2978, 0.5779, 0.7082], ["H", "4e", 0.3796, 0.6726, 0.3392], ["H", "4e", 0.4206, 0.0421, 0.1716], ["I", "4e", 0.0012, 0.0965, 0.1764], ["I", "4e", 0.2872, 0.158, 0.7736]], "relaxed_in": "r²SCAN+rVV10", "starting_structure": "a measured one from the Crystallography Open Database"}, "ground_state": {"method": "r²SCAN+rVV10", "program": "dft", "energy_above_hull_meV_per_atom": 257, "band_gap_eV": 1.66, "band_gap_with_spin_orbit_eV": 1.48, "magnetic_order": "none"}, "notes_on_the_results": {"notes": ["At their nearest, the two edges' k-points lie 0.20 Å⁻¹ apart.", "The remaining notes are on the crystal's structure and ground state.", "The ground state's band edges weren't searched for again with spin–orbit coupling, so its gap with that may be too wide."]}, "run_times": {"this_property": ["HSE06 single point with band energies (48 atoms, 12 k-points, bands at 10 k-points): 59 s on 32 vCPUs (AMD EPYC).", "HSE06 single point with band energies (48 atoms, 6 k-points, bands at 3 k-points): 66 s on 16 vCPUs (AMD EPYC).", "HSE06+SOC single point with band energies (48 atoms, 6 k-points, bands at 3 k-points): 3.5 min on 32 vCPUs (AMD EPYC).", "Together these used 2.7 vCPU-hours."]}}